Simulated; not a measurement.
{"material": "TiP on H-terminated diamond(111)", "family": "contacts to diamond", "design": {"semiconductor": "diamond", "face": "(111)", "contact": "TiP", "termination": "H"}, "name": "TiP on H-terminated diamond(111)", "semiconductor": "diamond", "semiconductor_face": "(111)", "contact": "TiP", "contact_structure": "relaxed from COD 9008969", "contact_space_group": "P6_3/mmc", "spin": "none, so any magnetic order is left out", "terminating_element": "H", "segregated_element": null, "method": "Periodic cells of alternating semiconductor and contact, each with two interfaces and its own orientation of the contact, which takes the strain. The learned potential PET-MAD chose each cell's endings and arrangement. Our DFT code then relaxed all but the semiconductor's middle in r²SCAN (PAW, 480 eV). A barrier joins r²SCAN's Fermi level to the bulk's HSE06 band edges through the electrostatic potential in that middle, with spin–orbit coupling in the valence edge. It and the interface energy are means of the cell's two interfaces. The interface energy is against the bulk semiconductor and the strained contact, whose strain energy is the learned potential's, at the chemical potentials given, which are in the middle of any range that is left free, and against the pure element for any added atoms. That with no reservoir has each cell at the potentials that favour it least, of those that the two crystals allow. A relaxation has settled once its forces are under 0.12 eV/Å and the next step promises under 0.03 eV, or once they are under 0.35 eV/Å and two steps have gained under 0.03 eV.", "check_against_measurements": {"summary": "This method failed its comparison with measurements on such contacts. Against published hole barriers of 38 contacts on bare or terminated diamond, it was 0.62 eV off (root mean square), and 0.31 eV too high on average. The difference between two contacts or terminations was 0.66 eV off, which ties with the 0.67 eV of predicting none. Compounds and interface energies are unchecked. That comparison came before terminated faces were made to keep their order, and a rerun of most of those cases was no better. The calculated gap is 5.30 eV, against a measured 5.47 (as quoted by Baumann and Nemanich, Journal of Applied Physics 83, 2072, 1998). So these values are this method's, and aren't known to be a real contact's.", "properties": {}}, "notes": ["with one cell, the barrier is that of the arrangement found, and another search could give a different one", "every interface is clean and at 0 K; the search lets the outer 3 to 4 Å of each crystal mix, which for a reactive metal can take up most or all of the contact, as that may be only 11 Å thick", "the search is short and can miss the lowest arrangement, and the barriers have no image lowering or band bending", "the k-mesh is shifted to leave out the zone's centre, so states at a band's very edge aren't sampled; a negative barrier means that the Fermi level lies in the band, and its size is rough", "VASP supplied the band edges' small steps from the k-mesh to the true extrema, and the spin–orbit shift", "each face has one terminating atom for each of its outer atoms, and the search favoured arrangements that keep that layer on it under the contact"], "caution": "Some of these results are doubtful; see the notes after them.", "electron_barrier_eV": 4.81, "hole_barrier_eV": 0.49, "hse06_band_gap_eV": 5.3, "interface_energy_J_per_m2": 1.36, "interface_energy_with_no_reservoir_J_per_m2": 1.63, "values_are": "means over the cells", "cells_without_a_result": 0, "barrier_standard_error_eV": 0.14, "barrier_standard_error_is": "from the 0.14 eV by which such a contact's cells usually scatter", "chemical_potentials_against_the_elements_eV": {"C": 0.0, "Ti": -1.32, "P": -1.32}, "cells": [{"contact_face": "(0001)", "contact_strains_percent": [-4.8, -4.8], "area_angstrom2": 38.4, "formula": "C140H14P25Ti24", "electron_barrier_eV": 4.81, "hole_barrier_eV": 0.49, "interface_energy_J_per_m2": 1.36, "rough_electron_barriers_at_the_semiconductors_upper_and_lower_faces_from_the_field_in_its_middle_eV": [4.9, 4.72], "k_mesh": [6, 6, 1], "largest_force_eV_per_angstrom": 0.202, "relaxation_settled": true, "thickest_mixed_layer_angstrom": 0.0, "contact_atoms": 49, "contact_atoms_over_3.6_angstrom_from_the_semiconductors": 49, "structure_from_the_learned_potential": {"lattice_angstrom": [[-1.259, 6.541, 0.0], [-5.035, -4.361, 0.0], [-2.298, -0.768, 45.238]], "species": ["P", "P", "P", "P", "Ti", "Ti", "Ti", "Ti", "P", "P", "P", "H", "H", "H", "H", "H", "H", "H", "C", "C", "C", "C", "C", "C", "C", "C", "C", "C", "C", "C", "C", "C", "C", "C", "C", "C", "C", "C", "C", "C", "C", "C", "C", "C", "C", "C", "C", "C", "C", "C", "C", "C", "C", "C", "C", "C", "C", "C", "C", "C", "C", "C", "C", "C", "C", "C", "C", "C", "C", "C", "C", "C", "C", "C", "C", "C", "C", "C", "C", "C", "C", "C", "C", "C", "C", "C", "C", "C", "C", "C", "C", "C", "C", "C", "C", "C", "C", "C", "C", "C", "C", "C", "C", "C", "C", "C", "C", "C", "C", "C", "C", "C", "C", "C", "C", "C", "C", "C", "C", "C", "C", "C", "C", "C", "C", "C", "C", "C", "C", "C", "C", "C", "C", "C", "C", "C", "C", "C", "C", "C", "C", "C", "C", "C", "C", "C", "C", "C", "C", "C", "C", "C", "C", "C", "C", "C", "C", "C", "H", "H", "H", "H", "H", "H", "H", "P", "P", "Ti", "Ti", "Ti", "Ti", "P", "P", "P", "P", "Ti", "Ti", "Ti", "Ti", "P", "P", "P", "P", "Ti", "Ti", "Ti", "Ti", "P", "P", "P", "P", "Ti", "Ti", "Ti", "Ti", "P", "P", "P", "P", "Ti", "Ti", "Ti", "Ti"], "cartesian_positions_angstrom": [[-2.376, 3.173, -17.654], [-4.876, 0.971, -17.6], [-1.772, -0.106, -17.599], [-4.282, -2.332, -17.538], [-6.2, 2.308, -16.243], [-5.515, -0.81, -16.138], [-3.631, 4.641, -16.137], [-2.993, 1.387, -16.149], [-3.624, -0.422, -14.652], [-1.724, 5.056, -14.516], [-2.412, 3.07, -14.344], [-3.766, -2.181, -11.599], [-5.029, -0.005, -11.601], [-5.03, -4.362, -11.597], [-2.517, -0.008, -11.601], [-3.766, 2.178, -11.599], [-1.263, 2.182, -11.597], [-2.508, 4.361, -11.594], [-3.77, -2.181, -10.5], [-5.033, -0.002, -10.502], [-5.03, -4.362, -10.498], [-2.514, -0.003, -10.501], [-3.775, 2.179, -10.5], [-2.514, 4.359, -10.498], [-1.255, 2.178, -10.498], [-1.256, 5.086, -10.014], [-5.032, 2.908, -10.014], [-5.029, -1.456, -10.017], [-2.513, -1.456, -10.015], [-1.256, 0.723, -10.015], [-2.514, 2.905, -10.014], [-3.773, 0.724, -10.016], [-1.257, 5.09, -8.469], [-5.031, 2.906, -8.469], [-2.516, -1.454, -8.47], [-5.036, -1.455, -8.472], [-1.256, 0.725, -8.471], [-3.777, 0.723, -8.471], [-2.516, 2.905, -8.47], [-5.032, 1.453, -7.956], [-3.773, 3.633, -7.958], [-1.259, -0.727, -7.957], [-1.258, 3.635, -7.956], [-3.776, -0.731, -7.956], [-5.033, -2.909, -7.956], [-2.516, 1.45, -7.96], [-5.033, 1.454, -6.418], [-1.258, -0.726, -6.419], [-3.776, -0.726, -6.417], [-3.774, 3.632, -6.419], [-5.034, -2.908, -6.415], [-1.258, 3.634, -6.415], [-2.514, 1.454, -6.419], [-3.774, 2.179, -5.903], [-5.034, 0.001, -5.902], [-2.517, 4.362, -5.908], [-6.293, 2.178, -5.905], [-1.256, 2.181, -5.903], [-2.516, 0.0, -5.904], [-3.774, -2.18, -5.907], [-3.772, -2.184, -4.367], [-3.774, 2.176, -4.363], [-2.516, 4.356, -4.366], [-1.257, 6.536, -4.364], [-2.516, -0.002, -4.365], [-5.034, -0.004, -4.362], [-1.255, 2.177, -4.362], [-5.031, -1.457, -3.852], [-1.257, 5.081, -3.849], [-3.775, 0.722, -3.852], [-5.032, 2.903, -3.85], [-1.256, 0.724, -3.851], [-2.516, 2.902, -3.852], [-2.515, -1.455, -3.849], [-5.036, -1.454, -2.313], [-1.259, 5.088, -2.313], [-3.777, 0.727, -2.313], [-5.036, 2.907, -2.313], [-1.259, 0.727, -2.313], [-2.518, 2.907, -2.313], [-2.518, -1.454, -2.313], [-3.777, -0.727, -1.799], [-5.036, 1.454, -1.799], [-2.518, 1.454, -1.799], [-3.777, 3.634, -1.799], [-5.036, -2.907, -1.799], [-1.259, 3.634, -1.799], [-1.259, -0.727, -1.799], [-3.777, -0.727, -0.257], [-5.036, 1.454, -0.257], [-2.518, 1.454, -0.257], [-3.777, 3.634, -0.257], [-5.036, -2.907, -0.257], [-1.259, 3.634, -0.257], [-1.259, -0.727, -0.257], [-2.518, 0.0, 0.257], [-3.777, 2.18, 0.257], [-1.259, 2.18, 0.257], [-2.518, 4.361, 0.257], [-3.777, -2.18, 0.257], [-5.036, 0.0, 0.257], [-1.259, 6.541, 0.257], [-2.518, 0.0, 1.799], [-3.777, 2.18, 1.799], [-1.259, 2.18, 1.799], [-2.518, 4.361, 1.799], [-3.777, -2.18, 1.799], [-5.036, 0.0, 1.799], [-1.259, 6.541, 1.799], [-1.259, 0.727, 2.313], [-2.518, 2.907, 2.313], [-5.036, -1.454, 2.313], [-1.259, 5.088, 2.313], [-2.518, -1.454, 2.313], [-3.777, 0.727, 2.313], [-5.036, 2.907, 2.313], [-1.259, 0.724, 3.85], [-2.518, 2.905, 3.852], [-5.036, -1.454, 3.85], [-1.259, 5.085, 3.849], [-2.522, -1.456, 3.85], [-3.777, 0.726, 3.85], [-5.037, 2.903, 3.849], [-2.517, 1.451, 4.366], [-3.78, 3.632, 4.363], [-1.259, 3.633, 4.366], [-5.035, -2.91, 4.361], [-1.261, -0.73, 4.361], [-3.778, -0.727, 4.366], [-5.037, 1.45, 4.362], [-2.518, 1.453, 5.906], [-1.261, 3.634, 5.906], [-3.778, 3.631, 5.904], [-1.263, -0.728, 5.904], [-5.036, -2.906, 5.903], [-5.038, 1.45, 5.903], [-3.778, -0.726, 5.906], [-3.778, 2.177, 6.416], [-1.259, 2.181, 6.415], [-6.297, 2.181, 6.417], [-2.521, 0.0, 6.418], [-2.52, 4.36, 6.417], [-5.037, -0.002, 6.418], [-3.776, -2.179, 6.417], [-3.779, 2.178, 7.959], [-5.038, -4.363, 7.963], [-1.262, 2.179, 7.957], [-2.518, 4.36, 7.958], [-2.519, -0.002, 7.959], [-3.778, -2.183, 7.963], [-5.037, -0.002, 7.96], [-1.261, 0.726, 8.444], [-2.52, 2.906, 8.442], [-2.518, -1.455, 8.447], [-1.26, 5.085, 8.45], [-3.778, 0.724, 8.447], [-5.037, 2.904, 8.453], [-5.039, -1.457, 8.45], [-1.258, 0.725, 9.543], [-2.522, -1.453, 9.546], [-2.519, 2.911, 9.542], [-5.032, 2.902, 9.552], [-3.77, 0.728, 9.546], [-1.26, 5.086, 9.55], [-5.041, -1.46, 9.55], [-2.057, -0.495, 12.355], [-2.685, 2.775, 12.36], [-2.711, -2.322, 13.868], [-3.34, 0.947, 13.868], [-0.337, -0.172, 13.97], [-0.964, 3.1, 13.974], [-4.681, 2.386, 15.288], [-4.051, -0.884, 15.291], [-1.528, 1.296, 15.366], [-2.158, 4.566, 15.366], [-2.189, -0.527, 16.789], [-4.655, -2.697, 16.79], [-2.82, 2.744, 16.788], [-5.285, 0.575, 16.79], [-3.421, 0.931, 18.408], [-0.904, 3.111, 18.396], [-2.791, -2.34, 18.409], [-0.274, -0.159, 18.397], [-2.162, -0.521, 20.036], [-4.684, -2.702, 20.034], [-2.79, 2.748, 20.036], [-5.312, 0.568, 20.034], [-4.052, -0.886, 21.481], [-1.533, 1.293, 21.486], [-4.68, 2.385, 21.479], [-2.161, 4.565, 21.484], [-3.425, 0.932, 22.93], [-0.902, 3.111, 22.932], [-2.791, -2.339, 22.926], [-0.269, -0.16, 22.931], [-2.161, -0.519, 24.555], [-4.679, -2.701, 24.564], [-2.792, 2.75, 24.563], [-5.312, 0.56, 24.573], [-3.402, 0.933, 26.178], [-0.914, 3.08, 26.198], [-2.786, -2.324, 26.165], [-0.288, -0.146, 26.176]]}, "structure_relaxed_in_r2scan": {"lattice_angstrom": [[-1.259, 6.541, 0.0], [-5.035, -4.361, 0.0], [-2.298, -0.772, 45.162]], "species": ["P", "P", "P", "P", "Ti", "Ti", "Ti", "Ti", "P", "P", "P", "H", "H", "H", "H", "H", "H", "H", "C", "C", "C", "C", "C", "C", "C", "C", "C", "C", "C", "C", "C", "C", "C", "C", "C", "C", "C", "C", "C", "C", "C", "C", "C", "C", "C", "C", "C", "C", "C", "C", "C", "C", "C", "C", "C", "C", "C", "C", "C", "C", "C", "C", "C", "C", "C", "C", "C", "C", "C", "C", "C", "C", "C", "C", "C", "C", "C", "C", "C", "C", "C", "C", "C", "C", "C", "C", "C", "C", "C", "C", "C", "C", "C", "C", "C", "C", "C", "C", "C", "C", "C", "C", "C", "C", "C", "C", "C", "C", "C", "C", "C", "C", "C", "C", "C", "C", "C", "C", "C", "C", "C", "C", "C", "C", "C", "C", "C", "C", "C", "C", "C", "C", "C", "C", "C", "C", "C", "C", "C", "C", "C", "C", "C", "C", "C", "C", "C", "C", "C", "C", "C", "C", "C", "C", "C", "C", "C", "C", "H", "H", "H", "H", "H", "H", "H", "P", "P", "Ti", "Ti", "Ti", "Ti", "P", "P", "P", "P", "Ti", "Ti", "Ti", "Ti", "P", "P", "P", "P", "Ti", "Ti", "Ti", "Ti", "P", "P", "P", "P", "Ti", "Ti", "Ti", "Ti", "P", "P", "P", "P", "Ti", "Ti", "Ti", "Ti"], "cartesian_positions_angstrom": [[-2.375, 3.178, -17.646], [-4.884, 0.969, -17.592], [-1.769, -0.111, -17.591], [-4.279, -2.321, -17.556], [-6.195, 2.323, -16.269], [-5.492, -0.821, -16.147], [-3.658, 4.649, -16.145], [-2.998, 1.375, -16.117], [-3.612, -0.393, -14.633], [-1.726, 5.05, -14.538], [-2.415, 3.065, -14.363], [-3.779, -2.171, -11.61], [-5.046, 0.005, -11.612], [-5.044, -4.361, -11.612], [-2.527, 0.0, -11.613], [-3.784, 2.186, -11.61], [-1.268, 2.188, -11.614], [-2.525, 4.37, -11.605], [-3.783, -2.174, -10.51], [-5.045, 0.005, -10.512], [-5.044, -4.357, -10.512], [-2.526, 0.005, -10.512], [-3.786, 2.187, -10.51], [-2.528, 4.366, -10.507], [-1.268, 2.186, -10.514], [-1.268, 5.091, -10.021], [-5.045, 2.913, -10.023], [-5.043, -1.449, -10.024], [-2.525, -1.448, -10.019], [-1.268, 0.732, -10.024], [-2.526, 2.911, -10.018], [-3.784, 0.732, -10.021], [-1.265, 5.093, -8.476], [-5.04, 2.912, -8.477], [-2.526, -1.449, -8.474], [-5.043, -1.45, -8.479], [-1.264, 0.73, -8.48], [-3.783, 0.731, -8.474], [-2.524, 2.91, -8.473], [-5.042, 1.458, -7.964], [-3.782, 3.637, -7.966], [-1.266, -0.724, -7.965], [-1.265, 3.64, -7.963], [-3.784, -0.724, -7.963], [-5.041, -2.905, -7.964], [-2.523, 1.455, -7.962], [-5.038, 1.455, -6.422], [-1.263, -0.725, -6.424], [-3.783, -0.726, -6.422], [-3.777, 3.634, -6.425], [-5.04, -2.907, -6.423], [-1.26, 3.636, -6.421], [-2.52, 1.455, -6.42], [-3.778, 2.182, -5.91], [-5.037, 0.002, -5.906], [-2.52, 4.362, -5.91], [-6.298, 2.18, -5.909], [-1.259, 2.183, -5.907], [-2.522, -0.001, -5.908], [-3.778, -2.182, -5.909], [-3.775, -2.182, -4.369], [-3.775, 2.18, -4.371], [-2.517, 4.36, -4.37], [-1.259, 6.539, -4.368], [-2.519, 0.0, -4.368], [-5.034, 0.0, -4.368], [-1.257, 2.181, -4.366], [-5.031, -1.454, -3.855], [-1.258, 5.084, -3.854], [-3.775, 0.727, -3.854], [-5.033, 2.904, -3.855], [-1.258, 0.726, -3.854], [-2.517, 2.906, -3.854], [-2.516, -1.455, -3.856], [-5.036, -1.454, -2.313], [-1.259, 5.088, -2.313], [-3.777, 0.727, -2.313], [-5.036, 2.907, -2.313], [-1.259, 0.727, -2.313], [-2.518, 2.907, -2.313], [-2.518, -1.454, -2.313], [-3.777, -0.727, -1.799], [-5.036, 1.454, -1.799], [-2.518, 1.454, -1.799], [-3.777, 3.634, -1.799], [-5.036, -2.907, -1.799], [-1.259, 3.634, -1.799], [-1.259, -0.727, -1.799], [-3.777, -0.727, -0.257], [-5.036, 1.454, -0.257], [-2.518, 1.454, -0.257], [-3.777, 3.634, -0.257], [-5.036, -2.907, -0.257], [-1.259, 3.634, -0.257], [-1.259, -0.727, -0.257], [-2.518, 0.0, 0.257], [-3.777, 2.18, 0.257], [-1.259, 2.18, 0.257], [-2.518, 4.361, 0.257], [-3.777, -2.18, 0.257], [-5.036, 0.0, 0.257], [-1.259, 6.541, 0.257], [-2.518, 0.0, 1.799], [-3.777, 2.18, 1.799], [-1.259, 2.18, 1.799], [-2.518, 4.361, 1.799], [-3.777, -2.18, 1.799], [-5.036, 0.0, 1.799], [-1.259, 6.541, 1.799], [-1.259, 0.727, 2.313], [-2.518, 2.907, 2.313], [-5.036, -1.454, 2.313], [-1.259, 5.088, 2.313], [-2.518, -1.454, 2.313], [-3.777, 0.727, 2.313], [-5.036, 2.907, 2.313], [-1.256, 0.726, 3.854], [-2.513, 2.907, 3.856], [-5.031, -1.453, 3.856], [-1.254, 5.087, 3.854], [-2.516, -1.454, 3.854], [-3.774, 0.726, 3.855], [-5.033, 2.906, 3.853], [-2.514, 1.452, 4.37], [-3.774, 3.633, 4.368], [-1.253, 3.634, 4.37], [-5.031, -2.908, 4.368], [-1.255, -0.728, 4.368], [-3.772, -0.727, 4.37], [-5.032, 1.454, 4.368], [-2.51, 1.453, 5.909], [-1.25, 3.634, 5.91], [-3.769, 3.632, 5.909], [-1.253, -0.729, 5.91], [-5.028, -2.906, 5.909], [-5.027, 1.451, 5.908], [-3.769, -0.726, 5.91], [-3.768, 2.178, 6.423], [-1.251, 2.18, 6.422], [-6.286, 2.179, 6.423], [-2.51, -0.0, 6.423], [-2.508, 4.358, 6.423], [-5.026, -0.001, 6.423], [-3.768, -2.18, 6.422], [-3.766, 2.178, 7.968], [-5.027, -4.363, 7.971], [-1.251, 2.179, 7.966], [-2.508, 4.357, 7.966], [-2.508, -0.002, 7.966], [-3.767, -2.182, 7.969], [-5.026, -0.001, 7.967], [-1.251, 0.726, 8.455], [-2.508, 2.905, 8.456], [-2.507, -1.456, 8.456], [-1.25, 5.084, 8.457], [-3.767, 0.723, 8.457], [-5.026, 2.904, 8.458], [-5.028, -1.455, 8.458], [-1.25, 0.723, 9.555], [-2.506, -1.454, 9.556], [-2.509, 2.905, 9.557], [-5.024, 2.903, 9.559], [-3.763, 0.727, 9.557], [-1.255, 5.088, 9.558], [-5.028, -1.457, 9.559], [-2.029, -0.471, 12.394], [-2.658, 2.799, 12.396], [-2.706, -2.313, 13.89], [-3.336, 0.957, 13.89], [-0.343, -0.179, 14.022], [-0.973, 3.09, 14.023], [-4.68, 2.389, 15.313], [-4.05, -0.882, 15.315], [-1.533, 1.29, 15.41], [-2.162, 4.562, 15.41], [-2.188, -0.528, 16.846], [-4.651, -2.689, 16.828], [-2.817, 2.742, 16.846], [-5.279, 0.582, 16.829], [-3.425, 0.93, 18.43], [-0.9, 3.108, 18.423], [-2.797, -2.341, 18.43], [-0.27, -0.162, 18.423], [-2.162, -0.521, 20.045], [-4.685, -2.708, 20.051], [-2.79, 2.75, 20.047], [-5.312, 0.564, 20.051], [-4.052, -0.888, 21.466], [-1.537, 1.291, 21.471], [-4.68, 2.382, 21.466], [-2.163, 4.564, 21.467], [-3.43, 0.927, 22.886], [-0.904, 3.109, 22.892], [-2.795, -2.344, 22.877], [-0.271, -0.166, 22.887], [-2.162, -0.52, 24.499], [-4.683, -2.7, 24.513], [-2.787, 2.747, 24.514], [-5.311, 0.559, 24.509], [-3.41, 0.926, 26.103], [-0.909, 3.093, 26.114], [-2.79, -2.337, 26.091], [-0.286, -0.156, 26.103]]}}], "notes_on_the_results": {"notes": ["at hole barriers under 0.59 eV the Fermi level is inside r²SCAN's own valence band, whose holes may hold the barrier up", "the search could add or remove atoms at the chemical potentials given, as if from a reservoir, and the interface energy includes what that gained; had the two crystals been their only source, with pure elements left over, the same cells would give 1.63 J/m², or less if those elements reacted in turn"]}, "run_times": ["structure search with the learned potential PET-MAD (203 atoms): 1,475 s on 16 vCPUs (Intel Xeon).", "r²SCAN relaxation in our DFT code (203 atoms): 196 s on 16 vCPUs (AMD EPYC).", "r²SCAN single point in our DFT code (203 atoms): 1,122 s on 16 vCPUs (AMD EPYC)."]}